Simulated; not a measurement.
{"formula": "CuGaSe2", "space_group": "I-42d", "property": "core-level shift in X-ray photoemission", "of": {"line": "Se 3d", "reference": "2H-NbSe₂, in space group 194"}, "method": {"name": "r²SCAN without spin–orbit coupling, with a core electron taken out of one atom in a supercell of 64 atoms, and the valence electrons relaxed (ΔSCF). Our own script subtracts the reference crystal's result", "program": "VASP 6.6.1, with our DFT code and pydefect 0.10.1 for a charged supercell's images", "known_error": "In our tests on 31 lines of mostly covalent crystals with a gap and no oxygen or halogen, it missed the measured shifts by 0.3 eV on average, usually too high, and by about 0.9 in diamond, AlN and ZnS, while in ionic oxides most shifts were about 1 eV too high."}, "notes": ["The hole leaves the supercell charged. The screening part includes a correction of +0.19 eV for its periodic images, with the electrons' permittivity of 9.5 to 9.6 that our DFT code gives in r²SCAN.", "Counted from the valence band's top, as the known error's measurements of such crystals are too, a shift tells as much of that top as of the atom's charge. Counted from the Fermi level, as most spectra are, the line would lie higher by up to that top's real distance from the conduction band. The top is r²SCAN's, whose error differs between kinds of state, so a small shift between two crystals with unlike tops may be the functional's.", "A positive shift is a higher binding energy than the reference's. The initial-state part is from the level's depth in the ground state, and the screening part is positive where the hole is screened less well than in the reference. Satellites, vibrations and surfaces are left out.", "The level's depth is from the crystal's own cell, and the screening part from two runs of the supercell with the same settings, with the hole and without. There the hole's atom is a species of its own, and the others may have softer PAW files.", "The reference was calculated at its measured structure.", "The remaining notes are on the crystal's structure and ground state.", "r²SCAN puts Cu's and Ag's filled d levels too high, so such a compound's gap is typically 0.6 to 1.1 eV too narrow, and can close."], "structure": {"cell": {"a": 5.608, "c": 11.099}, "sites": [["Cu", "4a", 0, 0, 0], ["Ga", "4b", 0, 0, 0.5], ["Se", "8d", 0.2464, 0.25, 0.125]], "relaxed_in": "r²SCAN", "starting_structure": "a measured one from the Crystallography Open Database"}, "values": {"binding_energy_from_the_valence_band_top_eV": 54.54, "binding_energy_shift_eV": 1.44, "initial_state_part_eV": 0.88, "screening_part_eV": 0.55, "counted_from": "the valence band's top", "reference_counted_from": "the Fermi level"}, "ground_state": {"method": "r²SCAN", "program": "our DFT code", "energy_above_hull_meV_per_atom": 0, "magnetic_order": "none"}, "run_times": {"this_property": ["Our DFT code, r²SCAN DFPT permittivity and Born charges with their ground state (8 atoms, 200 k-points, further k-points of its own for the field's response): 32 s on 16 vCPUs (AMD EPYC).", "pydefect, image-charge correction: 2 s on 4 vCPUs (AMD EPYC).", "Its runs, timed or not, include those on its reference."]}}